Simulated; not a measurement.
{"subject": "Diffusion of one Rh adatom on Si(111), with one F on each top Si atom", "series": ["Adatoms on Si(111), with one F on each top Si atom, in which the adatom changes"], "substrate": "The cell has F₉H₉Si₅₄ and one adatom, in 11.53 × 11.53 Å at 120°, and is 25.6 Å high. The slab was cut from the bulk crystal, with 3 bilayers and an H-capped back. The lowest bilayer and its H are held. Its lattice constants are r²SCAN+rVV10's. The full, ordered layer is an idealised ending. The clean slab was relaxed in each semilocal method, also from one random shake, which found nothing lower by over 0.02 eV.", "method": {"r²SCAN+rVV10": "Plane-wave PAW in the DFT code, with a cutoff of 570 eV (the middle of a smooth one), 2 × 2 k-points centred on Γ, Gaussian smearing of 0.01 eV extrapolated to zero, and a dipole correction. Spin is collinear, with a free moment. Each site and saddle is converged to 0.03 eV/Å on DFT's own forces, and each saddle's DFT curvature along its path is negative or nearly zero, unless a doubt says otherwise. Forces had an SCF tolerance of 1e-6 eV an atom, which is looser than the default. Each energy had the default, and the program's search for lower electronic states.", "rev-vdW-DF2": "Converged in the same way in the same cell, with a cutoff of 510 eV. r²SCAN+rVV10's points didn't give its barriers, so it had a search of its own, from those paths.", "PBEsol": "Converged in the same way in the same cell, with a cutoff of 510 eV. r²SCAN+rVV10's points didn't give its barriers, so it had a search of its own, from those paths.", "HSE06+D3(BJ)": "Single points on r²SCAN+rVV10's structures, at 510 eV, with the search for lower electronic states. D3 has its published weights, under which its coefficients can jump along a path, so the barriers are HSE06's without it. Only each route's highest saddle was repeated.", "search": "The learned potential PET-MAD-S v1.6.0, corrected to this case's 88 r²SCAN+rVV10 points, proposed the structures. From 8 unlike places it found 6 sites and traced 8 paths between sites. Exchange with the surface's atoms isn't covered. Every energy here is DFT's, but which sites a saddle joins, and the stability of each point in other directions, rest on that corrected potential. Two uncorrected potentials also relaxed starts on and between the surface's caps, and gave no new low site. Its last rounds also let routes stop at minima beneath the surface that lie above the lowest site, and those then count among its sites.", "left_out": "The energies have no zero-point or thermal part, and no spin–orbit coupling. The cell is neutral, and the surface has no defects but those named."}, "known_errors": ["Against 87 measured barriers on flat faces, mostly of metals, r²SCAN+rVV10's median error is 26% (0.08 eV), more often too high than too low, which misses our mark of 20%. Between cases that share an adatom or a substrate and differ by over 0.1 eV, it has the right order in 169 of 186 pairs, with a mean error of 47% of the mean difference. The measurements have errors too, and those of different laboratories sometimes differ severalfold. Only 9 of them aren't on metals (Ge(001), Si(001), TiO2(110), graphene), and there the median error is 31% (0.09 eV), or 26% in PBEsol.", "Against 26 measured adsorption energies of metal atoms, nearly all on metals, r²SCAN+rVV10's median error is 26% (0.53 eV; always guessing the measured median gives 15%), and it binds too strongly in 21. That misses our mark of 10%.", "A harder search from other starts, begun on another potential, was made for 19 random cases of this sort (4 slower ones, on the less symmetric faces above all, had not ended, and may do worse). It changed 1 of 18 barriers by over 0.03 eV (+0.12 eV), and 3 more had a value in only one of the searches. Rearranged structures are only met by chance, and it met one over 0.1 eV below the usual search's lowest in 4 of those cases. In one its lowest site was 0.1 eV (3%) lower.", "Thicker or wider slabs of this sort weren't tried with an adatom."], "meanings": "An adsorption energy is from the clean slab and the free atom, and is negative where the atom binds. A barrier for hopping is the highest saddle on the lowest route that was found from the adatom's lowest site to a copy of it, less that site's energy. A structure counts as rearranged, and not as a site, if an atom of the slab has left its place, or if the adatom lies over 2 Å below where it would touch the slab from above (by covalent radii). The capping F isn't counted in that height, so a site may lie between the caps or under them. At a site no such F has come off the slab.", "doubts": ["Some of these results are doubtful; see the notes after them."], "energies_eV": {"barrier for hopping, in the easiest direction": {"r²SCAN+rVV10": 0.32, "rev-vdW-DF2": 0.258, "HSE06": 0.304}, "adsorption energy": {"r²SCAN+rVV10": -4.877, "rev-vdW-DF2": -5.074, "PBEsol": -6.067, "HSE06+D3(BJ)": -4.333}}, "not_found": ["The barrier for hopping in the easiest direction isn't given in PBEsol, as its search lost r²SCAN+rVV10's route beneath the surface, which happens if a minimum there falls below the site. "], "agreement_between_methods": ["The barrier for hopping spans 0.062 eV among these 3 methods, or 21% of their mean size.", "The adsorption energy spans 1.734 eV among these 4 methods, or 34% of their mean size.", "They agree on the sign of each energy that more than one of them gives."], "routes_in_r²SCAN+rVV10": {"barrier for hopping, in the easiest direction": "Routes of this height span the whole plane. On the corrected potential one of them has 4 moves, of 1.3, 1.8, 1.8 and 1.3 Å, and advances by (-1.9, -3.3) Å. It stops at a minimum beneath the surface. "}, "sites_and_saddles_in_r²SCAN+rVV10": {"lowest site": {"nearest_neighbours_A": "2 Si at 2.33, 1 Si at 2.35, 1 Si at 2.36, 1 Si at 2.37, 1 Si at 2.42", "height_over_the_clean_slab's_outermost_atom_A": -2.13, "most_displaced_atom_of_the_slab": "F, by 0.30 Å", "adatom's_Hirshfeld_moment_muB": 0.12, "cell's_moment_muB": 0.5, "atoms_around_the_adatom_A": "Rh 0.00 0.00 0.00; Si -1.97 -1.23 -0.21; Si 1.97 -1.23 -0.21; Si -1.94 1.18 0.64; Si 1.94 1.18 0.64; Si 0.00 2.36 -0.20; Si 0.00 -2.34 0.63; F -2.15 1.25 2.22; F 2.15 1.25 2.22; Si 0.00 -0.03 -3.33; F 0.00 -2.53 2.22; Si 0.00 2.21 -2.56; Si -1.93 -1.16 -2.57; Si 1.94 -1.16 -2.57"}, "saddle of the hop": {"energy_over_the_lowest_site_eV": 0.32, "place": "beneath the surface", "nearest_neighbours_A": "1 Si at 2.33, 1 Si at 2.34, 2 Si at 2.35, 2 Si at 2.42", "height_over_the_clean_slab's_outermost_atom_A": -3.57, "most_displaced_atom_of_the_slab": "F, by 0.19 Å", "adatom's_Hirshfeld_moment_muB": 0.0, "adatom's_rough_share_of_the_motion_along_the_path": 0.89, "atoms_around_the_adatom_A": "Rh 0.00 0.00 0.00; Si -1.09 -0.63 -1.96; Si 0.95 0.55 2.06; Si 0.98 -1.81 -1.12; Si -1.08 1.76 -1.12; Si -1.11 1.72 1.30; Si 0.93 -1.82 1.30; Si 2.74 1.58 -1.09; Si 0.87 2.76 -1.93; Si 2.83 -0.62 -1.93; Si 2.85 1.64 1.30; Si -2.89 -1.67 1.22; Si -2.97 -1.72 -1.14; Si -2.98 0.54 2.03; Si -1.02 -2.85 2.03; F 0.74 0.43 3.64"}, "other site 1": {"energy_over_the_lowest_site_eV": 0.023, "nearest_neighbours_A": "2 Si at 2.34, 2 Si at 2.35, 1 Si at 2.39, 1 Si at 2.40", "height_over_the_clean_slab's_outermost_atom_A": -1.78, "most_displaced_atom_of_the_slab": "F, by 0.44 Å", "adatom's_Hirshfeld_moment_muB": 0.12, "cell's_moment_muB": 0.5, "atoms_around_the_adatom_A": "Rh 0.00 0.00 0.00; Si 2.05 1.09 0.31; Si 0.08 -2.32 0.31; Si -0.07 2.29 -0.53; Si -2.01 -1.09 -0.53; Si -2.06 1.19 0.30; Si 2.02 -1.17 -0.54; F 2.31 1.23 1.89; F 0.09 -2.62 1.88; F -2.30 1.33 1.87; Si 1.91 -1.11 -2.91; Si -0.03 2.24 -2.89; Si -1.95 -1.10 -2.89; Si -0.02 0.01 -3.68"}, "other site 2, beneath the surface": {"energy_over_the_lowest_site_eV": 0.056, "place": "beneath the surface", "nearest_neighbours_A": "1 Si at 2.32, 2 Si at 2.40, 1 Si at 2.41, 2 Si at 2.44", "height_over_the_clean_slab's_outermost_atom_A": -3.32, "most_displaced_atom_of_the_slab": "F, by 0.22 Å", "adatom's_Hirshfeld_moment_muB": 0.0, "atoms_around_the_adatom_A": "Rh 0.00 0.00 0.00; Si -0.56 -0.32 -2.23; Si 1.51 -1.53 1.07; Si -0.56 2.07 1.07; Si 1.45 0.84 1.72; Si 1.48 -1.41 -1.33; Si -0.48 1.99 -1.33; Si -2.31 -1.33 0.98; Si -2.44 -1.41 -1.40; Si -2.44 0.89 1.79; Si -0.46 -2.56 1.79; F 1.38 0.79 3.32; Si 3.36 1.94 0.98; Si 3.35 -0.28 -2.17; Si 1.43 3.05 -2.17; Si 3.35 1.93 -1.38"}, "other site 3, beneath the surface": {"energy_over_the_lowest_site_eV": 0.091, "place": "beneath the surface", "nearest_neighbours_A": "3 Si at 2.34, 3 Si at 2.43", "height_over_the_clean_slab's_outermost_atom_A": -4.54, "most_displaced_atom_of_the_slab": "Si, by 0.15 Å", "adatom's_Hirshfeld_moment_muB": 0.0, "atoms_around_the_adatom_A": "Rh 0.00 0.00 0.00; Si -2.02 1.17 -0.08; Si 0.00 -2.34 -0.08; Si 2.02 1.17 -0.08; Si -1.93 -1.11 -0.97; Si 0.00 2.23 -0.97; Si 1.93 -1.12 -0.97; Si 0.00 0.00 2.97; Si 0.00 -2.25 2.28; Si 1.95 1.12 2.28; Si -1.95 1.12 2.28; Si -1.92 -1.11 -3.30; Si 0.00 2.22 -3.30; Si 1.92 -1.11 -3.30; Si 0.00 0.00 -4.09"}}, "in_the_other_searches": {"rev-vdW-DF2": {"lowest site": {"nearest_neighbours_A": "1 Si at 2.31, 1 Si at 2.35, 2 Si at 2.36, 2 Si at 2.42", "size_of_the_adatom's_moment_muB": 0.0}, "saddle of the easiest hop": {"nearest_neighbours_A": "1 Si at 2.33, 1 Si at 2.35, 1 Si at 2.39, 1 Si at 2.52, 1 Si at 2.64, 1 Si at 2.68, 1 Si at 2.72, 1 Si at 2.73", "size_of_the_adatom's_moment_muB": 0.0}}, "PBEsol": {"lowest site": {"nearest_neighbours_A": "2 Si at 2.34, 2 Si at 2.36, 1 Si at 2.37, 1 Si at 2.43", "size_of_the_adatom's_moment_muB": 0.1}, "saddle of the easiest hop": {"nearest_neighbours_A": "1 Si at 2.18, 1 Si at 2.25, 1 Si at 2.58, 1 Si at 2.59", "size_of_the_adatom's_moment_muB": 0.13}}}, "clean_surface": {"band_edges_on_a_Γ_centred_3x3_mesh_from_the_vacuum_eV": {"r²SCAN+rVV10": [-6.69, -5.53], "HSE06+D3(BJ)": [-7.07, -5.48]}, "the_same_at_the_k_points_of_the_adatom's_runs,_which_can_miss_the_edges": {"r²SCAN+rVV10": [-6.69, -5.53], "HSE06+D3(BJ)": [-7.07, -5.47]}}, "free_atom": {"moment_muB": {"r²SCAN+rVV10": 3.0, "rev-vdW-DF2": 3.0, "PBEsol": 3.0, "HSE06+D3(BJ)": 3.0}}, "notes_on_the_results": {"doubts": ["The search met a structure in which the atom has gone beneath the surface, or displaced or reacted with its atoms, and which is 0.05 eV lower in PBEsol. So any barriers are those of a metastable adatom, and the barrier to that structure, which wasn't calculated, may be lower.", "In PBEsol a path between sites that is lower than the hop leads down into a rearranged structure, on the corrected potential. It wasn't counted as a hop, so the atom may well sink or react before it hops, and no rates are given.", "At the lowest site the atom lies within the top layers, with six or more of their atoms around it, so it is no ordinary adatom.", "The saddle of the hop lies beneath the surface.", "In r²SCAN+rVV10 the lowest site, saddle of the hop, other site 1, other site 2, beneath the surface and other site 3, beneath the surface have partly filled or nearly touching levels, so the energy and moment there may depend on the cell and the k-mesh, and no polaron was sought.", "In HSE06+D3(BJ) the lowest site and saddle of the hop have partly filled or nearly touching levels, so the energy and moment there may depend on the cell and the k-mesh, and no polaron was sought."]}, "run_times": ["r²SCAN+rVV10 relaxation of a clean slab (72 atoms): 74 s on 16 vCPUs (AMD EPYC).", "search for sites and paths on the learned potential PET-MAD-S v1.6.0 (73 atoms): 191 s on 8 vCPUs (Intel Xeon).", "r²SCAN+rVV10 single points that steer the search in the DFT code, 5 runs (73 atoms): 92 to 373 s each on 16 vCPUs (Intel Xeon, Intel Xeon 6975P-C).", "search for sites and paths on the learned potential PET-MAD-S v1.6.0, corrected to the DFT points so far, 26 runs (73 atoms): 150 to 1,446 s each on 8 vCPUs (AMD EPYC, Intel Xeon).", "r²SCAN+rVV10 points that settle a minimum, and its search for lower states, in the DFT code, 6 runs (73 atoms): 184 to 1,188 s each on 16 vCPUs (AMD EPYC, Intel Xeon, Intel Xeon 6975P-C).", "r²SCAN+rVV10 points that settle a saddle, and its search for lower states, in the DFT code, 8 runs (73 atoms): 214 to 659 s each on 16 vCPUs (AMD EPYC, Intel Xeon, Intel Xeon Platinum 8488C).", "search for sites between the caps, on the learned potential PET-MAD-S v1.6.0 (73 atoms): 66 s on 16 vCPUs (Intel Xeon).", "search for sites between the caps, on the learned potential PET-OMat-S v1.0.0 (73 atoms): 90 s on 16 vCPUs (AMD EPYC).", "r²SCAN+rVV10 single point of a clean slab, with the search for lower states, in the DFT code (72 atoms): 52 s on 16 vCPUs (AMD EPYC).", "r²SCAN+rVV10 states of a free atom in the DFT code (1 atoms): 56 s on 8 vCPUs (AMD EPYC).", "r²SCAN+rVV10 single point of a clean slab, for its band edges, in the DFT code (72 atoms): 9 s on one H200.", "r²SCAN+rVV10 single points for the adatom's vibrations in the DFT code, 2 runs (73 atoms): 149 to 389 s each on 16 vCPUs (Intel Xeon, Intel Xeon Platinum 8488C).", "rev-vdW-DF2 relaxation of a clean slab, 2 runs (72 atoms): 16 to 64 s each on 16 vCPUs (AMD EPYC).", "rev-vdW-DF2 single point of a clean slab, with the search for lower states, in the DFT code (72 atoms): 41 s on 16 vCPUs (AMD EPYC).", "rev-vdW-DF2 states of a free atom in the DFT code (1 atoms): 38 s on 8 vCPUs (AMD EPYC).", "rev-vdW-DF2 points that settle a saddle, and its search for lower states, in the DFT code, 5 runs (73 atoms): 181 to 863 s each on 16 vCPUs (AMD EPYC, Intel Xeon).", "rev-vdW-DF2 points that settle a minimum, and its search for lower states, in the DFT code, 5 runs (73 atoms): 183 to 1,381 s each on 16 vCPUs (Intel Xeon).", "rev-vdW-DF2 single points that steer the search in the DFT code, 6 runs (73 atoms): 43 to 245 s each on 16 vCPUs (AMD EPYC, Intel Xeon, Intel Xeon Platinum 8124M).", "PBEsol relaxation of a clean slab, 2 runs (72 atoms): 12 to 57 s each on 16 vCPUs (AMD EPYC).", "PBEsol single point of a clean slab, with the search for lower states, in the DFT code (72 atoms): 44 s on 16 vCPUs (AMD EPYC).", "PBEsol states of a free atom in the DFT code (1 atoms): 18 s on 8 vCPUs (AMD EPYC).", "PBEsol points that settle a saddle, and its search for lower states, in the DFT code, 9 runs (73 atoms): 104 to 625 s each on 16 vCPUs (AMD EPYC, Intel Xeon).", "PBEsol points that settle a minimum, and its search for lower states, in the DFT code, 5 runs (73 atoms): 114 to 336 s each on 16 vCPUs (AMD EPYC, Intel Xeon, Intel Xeon 6975P-C).", "PBEsol single points that steer the search in the DFT code, 4 runs (73 atoms): 48 to 196 s each on 16 vCPUs (Intel Xeon).", "HSE06+D3(BJ) single point of a clean slab, with the search for lower states, in the DFT code (72 atoms): 25 s on one H200.", "HSE06+D3(BJ) states of a free atom in the DFT code (1 atoms): 57 s on 8 vCPUs (AMD EPYC).", "HSE06+D3(BJ) single point of a clean slab, for its band edges, in the DFT code (72 atoms): 13 s on one H200.", "HSE06+D3(BJ) single points, with the search for lower states, in the DFT code (73 atoms): 40 s on one H100."]}